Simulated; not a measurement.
{"formula": "YFe(AsO4)2", "space_group": "I-4m2", "property": "magnetocrystalline anisotropy and orbital moments", "method": {"name": "r²SCAN with spin–orbit coupling, in the projected form, by second variation", "program": "dft", "known_error": "On insulators with first-row d³ or high-spin d⁵ ions in our tests, it missed the measured anisotropy by up to 0.35 meV per magnetic atom. On eight of those in the DFT code, second variation missed by up to 0.13 meV, which was half of that crystal's measured value, and gave the wrong sign for one with a tiny anisotropy. r²SCAN has no unique form for spins that can tilt. On 60 random magnets with small cells, in the DFT code but with older PAW data and coarser k-meshes, the spin–orbit part in its multicollinear form, which we trust less, differed from the projected form's by a median of 21%, and had the other sign for 6. In the projected form, second variation came within 10% of self-consistent runs for 56 of the 58 of those that had both."}, "notes": ["The anisotropy is for 0 K, and includes the dipolar energy. We haven't tested the orbital moments against measurements.", "An element's sites are numbered as they come in the structure.", "The remaining notes are on the crystal's structure and ground state.", "In our tests on oxides, the gap in r²SCAN with a U missed measured ones by 0.5 eV on average, and was about as often too wide as too narrow.", "r²SCAN+U can choose the wrong magnetic order, or give one to a crystal that really has none."], "caution": "Some of these results are doubtful; see the notes after them.", "structure": {"cell": {"a": 6.857, "c": 6.149}, "sites": [["Y", "2a", 0, 0, 0], ["Fe", "2c", 0, 0.5, 0.25], ["As", "2b", 0, 0, 0.5], ["As", "2d", 0, 0.5, 0.75], ["O", "8i", 0.1902, 0, 0.6765], ["O", "8i", 0.3214, 0, 0.0631]], "relaxed_in": "r²SCAN+U (U = 2.5 eV on Fe)", "starting_structure": "a calculated one from the Alexandria database"}, "values": {"anisotropy_constant_MJ_per_m3": 0.0001, "anisotropy_energy_meV_per_magnetic_atom": 0.0001, "hard_axis": "[1 −1 0]", "direction_is_clear_of_the_known_error": false, "orbital_moments_μB": {"spins along [110]": {"Fe": 0.018}, "spins along c": {"Fe": 0.017}}}, "ground_state": {"method": "r²SCAN+U", "program": "dft", "energy_above_hull_meV_per_atom": 95, "magnetic_order": "antiferromagnetic"}, "notes_on_the_results": {"notes": ["In the calculated order, spins are opposed in half of the Fe–Fe pairs at 5.74 Å and in none at 6.15 Å. The real crystal's pattern can be another.", "Spin–orbit coupling is added to the collinear state by second variation. In r²SCAN the spin moments within atomic spheres are Fe ±4.08, O1 ±0.05, O2 ±0.07 μB. This calculation leaves out the U, so its moments and gap differ from the ground state's. Without spin–orbit coupling, and on a rough k-mesh, the gap is about 2.0 eV.", "The easiest direction comes out as [110]. Spins along c cost 0.0001 meV per magnetic atom more, and along [1 −1 0], the hardest, 0.0487. The barrier between the first two is K = 0.0001 MJ/m³. K is less than semilocal functionals usually miss by in an insulator, so which direction is easier isn't settled. The order has less symmetry than the crystal, and this is for the domain whose spins are reversed by the shortest step along [1 −1 1] and kept by that along [111].", "In meV per magnetic atom, the energy along c less that along [110] is made of −0.0006 from spin–orbit coupling in second variation and +0.0007 from the dipolar fields between the atoms (without a sample's shape). Half the change in each element's spin–orbit energy is Y +0.0025, Fe +0.0268, As +0.0017, O −0.0327. That splits what two elements cause together equally between them, and would add up to the first part if second order were exact.", "Orbital moments are means over a site's atoms, projected on orthogonalised (Löwdin) atomic orbitals, in second variation, and positive where parallel to the atom's spin.", "The elements' parts nearly cancel, so second variation may be far off a self-consistent result.", "The dipolar part is summed over the spin density of the run without spin–orbit coupling. It leaves out each atom's field on itself, taking an atom to be all the points that lie nearest to it. With touching spheres as the atoms, it would be +0.0004 meV per magnetic atom, in place of +0.0007.", "In its projected form, r²SCAN sees the spin density only along the direction that is being tested, so a tilt of the spins away from that direction has no exchange field.", "By the DFT code's own check, second variation's spin–orbit part may be off even in sign, through terms of higher order in the coupling or too coarse a k-mesh.", "The finest k-mesh has 256 points, with a smearing of 0.05 eV. The directions are compared by their free energies at that smearing. The PAW data and the cutoff, of 594 eV, are the defaults of the DFT code."]}, "run_times": {"this_property": ["r²SCAN single point (24 atoms, 32 k-points, spin-polarised): 35 s on 4 vCPUs (Intel Xeon).", "NumPy and SciPy, dipolar sum over the spin density: 28 s on 4 vCPUs (Intel Xeon).", "r²SCAN single point with force-theorem magnetic anisotropy, continued from the converged state, 2 runs (24 atoms, 32 k-points, spin-polarised): 73 s and 5.0 min (256-point k-mesh for the non-self-consistent bands) on 4 vCPUs (Intel Xeon).", "Together these used 29 vCPU-minutes."]}}